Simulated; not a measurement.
{"series": "Ions by the loss of NEt2 from Sb(NEt2)X2, in the gas", "what_changes": "the ligand X", "about": "These values are gathered from the members' own records, and the series may have further members that aren't given here. A pair of members is compared in the methods that have both. The methods disagree on it if two put it in opposite orders, each by more than any stated margin, and it's otherwise too close to tell if one is within that margin. Signs are counted likewise. A percentage is null where the mean size is within the margin. Agreement between methods doesn't show that they're right.", "quantities": [{"quantity": "the threshold at 0 K of dissociative attachment, with the electron on what is lost, in eV", "methods_and_checks": ["A threshold is the least energy that an electron has to bring for the parts at rest, with no barrier or resonance calculated, and a negative one means that the step gives out energy. Single points in PySCF, in a triple-zeta basis with diffuse functions (quadruple zeta for CCSD(T)), on ωB97X-D3(BJ) structures, with a shared spin–orbit shift and, unless the value is vertical, zero-point energy. A member may never have been made. Each ion has the lowest form that any start reached. Other isomers weren't searched for, and may lie lower. Thresholds of attachment aren't checked against measurements."], "members": [{"member": "e⁻ + SbH2(NEt2) → SbH2 + NEt2⁻ (X = H)", "ωB97M-V": 1.3, "PBE0-D3(BJ)": 1.3, "r²SCAN-D4": 1.13, "B2GP-PLYP-D3(BJ)": 1.35, "CCSD(T)": 1.3}, {"member": "e⁻ + SbMe2(NEt2) → SbMe2 + NEt2⁻ (X = Me)", "ωB97M-V": 1.51, "PBE0-D3(BJ)": 1.49, "r²SCAN-D4": 1.32, "B2GP-PLYP-D3(BJ)": 1.55, "CCSD(T)": 1.53}, {"member": "e⁻ + SbCl2(NEt2) → SbCl2 + NEt2⁻ (X = Cl)", "ωB97M-V": 1.69, "PBE0-D3(BJ)": 1.7, "r²SCAN-D4": 1.55, "B2GP-PLYP-D3(BJ)": 1.78, "CCSD(T)": 1.74}], "agreement": {"margin": 0.05, "all methods": {"on_each_member's_sign": {"agree": 3, "disagree": 0}, "on_each_pair's_order": {"agree": 3, "disagree": 0}}, "PBE0-D3(BJ) against ωB97M-V": {"on_each_member's_sign": {"agree": 3, "disagree": 0}, "on_each_pair's_order": {"agree": 3, "disagree": 0}, "mean_difference": -0.00333, "mean_absolute_difference_as_percent_of_the_mean_size": 0.7, "mean_absolute_difference_in_changes_between_members_as_percent_of_their_mean_size": 7.7}, "r²SCAN-D4 against ωB97M-V": {"on_each_member's_sign": {"agree": 3, "disagree": 0}, "on_each_pair's_order": {"agree": 3, "disagree": 0}, "mean_difference": -0.167, "mean_absolute_difference_as_percent_of_the_mean_size": 11.1, "mean_absolute_difference_in_changes_between_members_as_percent_of_their_mean_size": 12.8}, "B2GP-PLYP-D3(BJ) against ωB97M-V": {"on_each_member's_sign": {"agree": 3, "disagree": 0}, "on_each_pair's_order": {"agree": 3, "disagree": 0}, "mean_difference": 0.06, "mean_absolute_difference_as_percent_of_the_mean_size": 4.0, "mean_absolute_difference_in_changes_between_members_as_percent_of_their_mean_size": 12.8}, "CCSD(T) against ωB97M-V": {"on_each_member's_sign": {"agree": 3, "disagree": 0}, "on_each_pair's_order": {"agree": 3, "disagree": 0}, "mean_difference": 0.0233, "mean_absolute_difference_as_percent_of_the_mean_size": 1.6, "mean_absolute_difference_in_changes_between_members_as_percent_of_their_mean_size": 12.8}}}, {"quantity": "the threshold at 0 K of dissociative ionisation, in eV", "methods_and_checks": ["A threshold is the least energy that an electron has to bring for the parts at rest, with no barrier or resonance calculated, and a negative one means that the step gives out energy. Single points in PySCF, in a triple-zeta basis with diffuse functions (quadruple zeta for CCSD(T)), on ωB97X-D3(BJ) structures, with a shared spin–orbit shift and, unless the value is vertical, zero-point energy. A member may never have been made. Each ion has the lowest form that any start reached. Other isomers weren't searched for, and may lie lower. The check that follows covers only the members that are marked as within it. On 16 measured thresholds of dissociative ionisation (of halomethanes, three hydrides and three carbonyls), ωB97M-V is off by a mean of 0.25 eV (2.1%), which passes the limit of 3% that was set beforehand, as do its trends."], "members": [{"member": "e⁻ + SbH2(NEt2) → SbH2⁺ + NEt2 + 2 e⁻ (X = H)", "ωB97M-V": 10.59, "PBE0-D3(BJ)": 10.62, "r²SCAN-D4": 10.61, "B2GP-PLYP-D3(BJ)": 10.63, "CCSD(T)": 10.63}, {"member": "e⁻ + SbMe2(NEt2) → SbMe2⁺ + NEt2 + 2 e⁻ (X = Me)", "ωB97M-V": 9.65, "PBE0-D3(BJ)": 9.59, "r²SCAN-D4": 9.53, "B2GP-PLYP-D3(BJ)": 9.7, "CCSD(T)": 9.76}, {"member": "e⁻ + SbCl2(NEt2) → SbCl2⁺ + NEt2 + 2 e⁻ (X = Cl)", "ωB97M-V": 10.69, "PBE0-D3(BJ)": 10.61, "r²SCAN-D4": 10.48, "B2GP-PLYP-D3(BJ)": 10.73, "CCSD(T)": 10.76}], "agreement": {"margin": 0.05, "all methods": {"on_each_member's_sign": {"agree": 3, "disagree": 0}, "on_each_pair's_order": {"agree": 2, "disagree": 1}}, "PBE0-D3(BJ) against ωB97M-V": {"on_each_member's_sign": {"agree": 3, "disagree": 0}, "on_each_pair's_order": {"agree": 2, "disagree": 0, "too_close_to_tell": 1}, "mean_difference": -0.0367, "mean_absolute_difference_as_percent_of_the_mean_size": 0.5, "mean_absolute_difference_in_changes_between_members_as_percent_of_their_mean_size": 10.6}, "r²SCAN-D4 against ωB97M-V": {"on_each_member's_sign": {"agree": 3, "disagree": 0}, "on_each_pair's_order": {"agree": 2, "disagree": 1}, "mean_difference": -0.103, "mean_absolute_difference_as_percent_of_the_mean_size": 1.1, "mean_absolute_difference_in_changes_between_members_as_percent_of_their_mean_size": 22.1}, "B2GP-PLYP-D3(BJ) against ωB97M-V": {"on_each_member's_sign": {"agree": 3, "disagree": 0}, "on_each_pair's_order": {"agree": 3, "disagree": 0}, "mean_difference": 0.0433, "mean_absolute_difference_as_percent_of_the_mean_size": 0.4, "mean_absolute_difference_in_changes_between_members_as_percent_of_their_mean_size": 1.0}, "CCSD(T) against ωB97M-V": {"on_each_member's_sign": {"agree": 3, "disagree": 0}, "on_each_pair's_order": {"agree": 3, "disagree": 0}, "mean_difference": 0.0733, "mean_absolute_difference_as_percent_of_the_mean_size": 0.7, "mean_absolute_difference_in_changes_between_members_as_percent_of_their_mean_size": 6.7}}}, {"quantity": "the threshold at 0 K of dissociative attachment, with the electron on what remains, in eV", "methods_and_checks": ["A threshold is the least energy that an electron has to bring for the parts at rest, with no barrier or resonance calculated, and a negative one means that the step gives out energy. Single points in PySCF, in a triple-zeta basis with diffuse functions (quadruple zeta for CCSD(T)), on ωB97X-D3(BJ) structures, with a shared spin–orbit shift and, unless the value is vertical, zero-point energy. A member may never have been made. Each ion has the lowest form that any start reached. Other isomers weren't searched for, and may lie lower. Thresholds of attachment aren't checked against measurements."], "members": [{"member": "e⁻ + SbH2(NEt2) → SbH2⁻ + NEt2 (X = H)", "ωB97M-V": 0.64, "PBE0-D3(BJ)": 0.58, "r²SCAN-D4": 0.46, "B2GP-PLYP-D3(BJ)": 0.77, "CCSD(T)": 0.7}, {"member": "e⁻ + SbMe2(NEt2) → SbMe2⁻ + NEt2 (X = Me)", "ωB97M-V": 1.34, "PBE0-D3(BJ)": 1.29, "r²SCAN-D4": 1.16, "B2GP-PLYP-D3(BJ)": 1.42, "CCSD(T)": 1.37}, {"member": "e⁻ + SbCl2(NEt2) → SbCl2⁻ + NEt2 (X = Cl)", "note": "The methods disagree on the spin of SbCl2⁻: the triplet is lower in PBE0-D3(BJ) and r²SCAN-D4, by up to 0.10 eV. The relaxed SbCl2⁻ is taken as the singlet in every method.", "ωB97M-V": 0.47, "PBE0-D3(BJ)": 0.49, "r²SCAN-D4": 0.42, "B2GP-PLYP-D3(BJ)": 0.62, "CCSD(T)": 0.59}], "agreement": {"margin": 0.05, "all methods": {"on_each_member's_sign": {"agree": 3, "disagree": 0}, "on_each_pair's_order": {"agree": 2, "disagree": 0, "too_close_to_tell": 1}}, "PBE0-D3(BJ) against ωB97M-V": {"on_each_member's_sign": {"agree": 3, "disagree": 0}, "on_each_pair's_order": {"agree": 3, "disagree": 0}, "mean_difference": -0.03, "mean_absolute_difference_as_percent_of_the_mean_size": 5.3, "mean_absolute_difference_in_changes_between_members_as_percent_of_their_mean_size": 9.2}, "r²SCAN-D4 against ωB97M-V": {"on_each_member's_sign": {"agree": 3, "disagree": 0}, "on_each_pair's_order": {"agree": 2, "disagree": 0, "too_close_to_tell": 1}, "mean_difference": -0.137, "mean_absolute_difference_as_percent_of_the_mean_size": 16.7, "mean_absolute_difference_in_changes_between_members_as_percent_of_their_mean_size": 14.9}, "B2GP-PLYP-D3(BJ) against ωB97M-V": {"on_each_member's_sign": {"agree": 3, "disagree": 0}, "on_each_pair's_order": {"agree": 3, "disagree": 0}, "mean_difference": 0.12, "mean_absolute_difference_as_percent_of_the_mean_size": 14.7, "mean_absolute_difference_in_changes_between_members_as_percent_of_their_mean_size": 8.0}, "CCSD(T) against ωB97M-V": {"on_each_member's_sign": {"agree": 3, "disagree": 0}, "on_each_pair's_order": {"agree": 3, "disagree": 0}, "mean_difference": 0.07, "mean_absolute_difference_as_percent_of_the_mean_size": 8.6, "mean_absolute_difference_in_changes_between_members_as_percent_of_their_mean_size": 10.3}}}]}